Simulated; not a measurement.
{"formula": "ScZrC", "space_group": "P2_1/c", "property": "relaxed structure and formation energy", "method": {"name": "r²SCAN", "program": "dft", "known_error": "On alloys and other crystals with few anions or none in our tests, it missed measured formation enthalpies by 0.05 eV per atom and volumes by 1.5% on average. Its competing phases and elements may have used any of our builds. Put on one zero, their energies agreed within 0.13 meV per atom in nine of ten, but about one magnetic run in fifty ended in another state."}, "notes": ["A learned potential took the relaxation's first steps, and DFT finished it. No distortion of lower symmetry was looked for, except any that an order of spins or orbitals brings, so the crystal may be unstable against one.", "The hull is built from a list of measured and predicted phases of these elements, in the same method. Most of those were relaxed by a learned potential and then loosely by DFT, which in a few left the potential's cell as it was.", "In our tests the cohesive energies of 22 transition metals missed by 0.4 eV per atom on average, and a compound carries its elements' errors in proportion.", "The states at the Fermi level are averaged over about 0.1 eV.", "Our list of phases has no other structure of this formula, so none was compared."], "structure": {"cell": {"a": 5.769, "b": 6.664, "c": 5.775, "beta": 109.44}, "sites": [["Sc", "4e", 0.2318, 0.1235, 0.4996], ["Zr", "4e", 0.2266, 0.6272, 0.4853], ["C", "4e", 0.0042, 0.6241, 0.7437]], "relaxed_in": "r²SCAN", "before_relaxation": {"source": "a calculated one from the Alexandria database", "space_group": "P2_1/c", "cell": {"a": 5.772, "b": 6.678, "c": 5.787, "beta": 109.65}, "sites": [["Sc", "4e", 0.2325, 0.1235, 0.4998], ["Zr", "4e", 0.2281, 0.6273, 0.4871], ["C", "4e", 0.0036, 0.6243, 0.7442]]}}, "values": {"formation_energy_eV_per_atom": -0.642, "energy_above_hull_meV_per_atom": 50, "cohesive_energy_eV_per_atom": 6.42, "band_gap_eV": 0.0, "states_at_fermi_level_per_eV_per_atom": 0.68, "unenhanced_sommerfeld_coefficient_mJ_per_K2_per_mol_of_atoms": 1.6, "density_g_per_cm3": 4.7, "volume_Å3_per_atom": 17.45, "magnetic_order": "none", "dimensions_of_bonding": 3, "is_polar": false, "nearest_neighbours_Å": {"Zr–C": 2.27, "Sc–C": 2.31}, "neighbours": {"Sc": "3 C (1 at 2.31 and 2 at 2.32 Å), 4 Sc (1 at 3.14, 2 at 3.34 and 1 at 3.50 Å) and 8 Zr at 3.15 to 3.52 Å", "Zr": "3 C at 2.27 Å, 8 Sc at 3.15 to 3.52 Å and 4 Zr (1 at 3.17, 2 at 3.32 and 1 at 3.54 Å)", "C": "3 Zr at 2.27 Å and 3 Sc (1 at 2.31 and 2 at 2.32 Å) [CZr₃Sc₃ octahedron, angles 85 to 96°]"}, "lowest_mixture_of_other_formulas": [{"formula": "Zr6C5", "space_group": "C2/m", "share_of_atoms": 0.611, "formation_energy_eV_per_atom": -0.975, "structure_is_from": "Alexandria"}, {"formula": "Sc", "share_of_atoms": 0.222}, {"formula": "Sc2C", "space_group": "R-3m", "share_of_atoms": 0.167, "formation_energy_eV_per_atom": -0.579, "structure_is_by_analogy": true}], "energy_above_that_mixture_meV_per_atom": 50}, "notes_on_the_results": {"notes": ["Through its 3 C, Sc shares edges with 1 Sc and 2 Zr, and corners with 4 Sc (Sc–C–Sc 92 to 177°) and 5 Zr. Through its 3 C, Zr shares edges with 2 Sc and 1 Zr, and corners with 5 Sc and 4 Zr (Zr–C–Zr 94 to 177°).", "The formation energy is relative to hcp Sc (ferromagnetic in r²SCAN, unlike the real metal; the moments lower that metal by about 40 meV per Sc atom), ω-Zr (lower in r²SCAN than its usual form) and graphite.", "No lower state came from starting with parallel or opposed spins."]}, "run_times": {"relaxation_and_ground_state": ["The learned potential PET-MAD, first guess at the structure, which DFT may not use (12 atoms): 13 s on 4 vCPUs (AMD EPYC).", "r²SCAN single point, 3 runs (12 atoms): from 14 s (160 k-points, light settings) to 35 s (48 k-points, spin-polarised) on 4 vCPUs (Intel Xeon), summing to 65 s.", "r²SCAN single point, 9 runs: from 8 s (12 atoms, 160 k-points, spin-polarised, light settings) to 59 s (24 atoms, 80 k-points, spin-polarised, light settings) on 16 vCPUs, summing to 2.8 min.", "r²SCAN relaxation (12 atoms, 192 k-points, 6 steps): 10 s on 16 vCPUs (AMD EPYC).", "r²SCAN single point with band energies (12 atoms, 210 k-points, bands at 318 k-points): 11 s on 16 vCPUs (AMD EPYC).", "Together these used 55 vCPU-minutes."]}}